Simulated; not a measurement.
{"formula": "Zr2Ti4In3N3", "space_group": "C2/c", "property": "plasma frequency and Fermi velocity", "method": {"name": "r²SCAN", "program": "The DFT code and BoltzTraP2 26.3.1", "known_error": "In our tests on 28 metals, its plasma frequencies missed the measured ones by 13% in the median and were mostly too high, most of all in the magnets Fe and FeSn, at 1.7 and 2.6 times the measured."}, "notes": ["BoltzTraP2 interpolated the bands from 3282 irreducible k-points. The sums over the Fermi surface are at 300 K, without spin–orbit coupling. The plasma frequency is Drude's, unscreened. All electrons are taken to have one mean free path λ, which isn't calculated. Correlations that make electrons heavier are left out."], "structure": {"cell": {"a": 9.459, "b": 5.46, "c": 14.585, "beta": 102.52}, "sites": [["Zr", "8f", 0.0511, 0.082, 0.9093], ["Ti", "8f", 0.1091, 0.4135, 0.0764], ["Ti", "8f", 0.2259, 0.4188, 0.4236], ["In", "4e", 0, 0.5489, 0.25], ["In", "8f", 0.1844, 0.1009, 0.2512], ["N", "4c", 0.25, 0.25, 0], ["N", "8f", 0.0858, 0.2569, 0.5]], "relaxed_in": "r²SCAN", "starting_structure": "a calculated one from the Open Quantum Materials Database"}, "values": {"plasma_frequency_eV": 2.31, "rms_fermi_velocity_1e5_m_per_s": 2.54, "resistivity_times_mean_free_path_1e-16_ohm_m2": 25.3, "lowest_plasma_frequency_eV": 2.25, "highest_plasma_frequency_eV": 2.34, "resistivity_times_mean_free_path_along_best_axis_1e-16_ohm_m2": 24.0, "resistivity_times_mean_free_path_along_worst_axis_1e-16_ohm_m2": 26.2}, "ground_state": {"method": "r²SCAN", "program": "dft", "energy_above_hull_meV_per_atom": 17, "magnetic_order": "none"}, "notes_on_the_results": {"notes": ["The plasma frequency is 2.25 eV at 18° from the normal to the ab plane and 2.34 across that direction, with a root mean square of 2.31. On their own k-mesh, these sums have 0.49 states per eV and atom at the Fermi level.", "The resistivity times λ is 24.0 × 10⁻¹⁶ Ω m² along c, 25.8 along b and 26.2 normal to the bc plane, with a harmonic mean of 25.3."]}, "run_times": {"this_property": ["r²SCAN single point with band energies, 11 runs (24 atoms, 120 k-points): from 36 s (bands at 61 k-points) to 3.1 min (bands at 1,094 k-points) on 16 vCPUs, summing to 20 min.", "BoltzTraP2, band interpolation and Boltzmann transport, 4 runs (24 atoms, 12 bands): from 4 s (61 irreducible k-points) to 9 s (1,214 irreducible k-points) on 4 vCPUs (AMD EPYC), summing to 22 s.", "BoltzTraP2, band interpolation and Boltzmann transport (24 atoms, 12 bands, 3,282 irreducible k-points): 48 s on 32 vCPUs (AMD EPYC).", "Together these used 5.8 vCPU-hours."]}}